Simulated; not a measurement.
{"formula": "CaVSi4O11", "space_group": "Pna2_1", "property": "effective masses", "method": {"name": "r²SCAN+U without spin–orbit coupling or phonons, as the bare bands' conductivity masses, averaged over each edge's carriers at 300 K", "program": "The DFT code and BoltzTraP2 26.3.1"}, "notes": ["A carrier's mass is the harmonic mean over directions.", "The distance to the next band is the least at one k-point, among the states within 0.1 eV of the edge.", "The moments are held in their order, which a real crystal may have lost at 300 K. Another order, even of nearly the same energy, can halve or double a heavy mass.", "Values are capped at 50 mₑ. A heavier mass is only rough, and the interpolation's noise can make it far too light.", "These masses can depend strongly on the U, and with the same U two codes differed by a quarter in one of our tests. Real carriers in such a crystal may hop as small polarons, which are left out.", "Coordinates of k are in the reciprocal axes of the conventional cell.", "The remaining notes are on the crystal's structure and ground state.", "r²SCAN+U can choose the wrong magnetic order, or give one to a crystal that really has none.", "A U can give moments to a compound with one d electron that really has none, as it does the metal SrVO₃, and VO₂, whose ions really pair."], "caution": "Some of these results are doubtful; see the notes after them.", "structure": {"cell": {"a": 9.527, "b": 12.162, "c": 8.983}, "sites": [["Ca", "4a", 0.2186, 0.0866, 0.0008], ["V", "4a", 0.0284, 0.0131, 0.302], ["Si", "4a", 0.0173, 0.7392, 0.6729], ["Si", "4a", 0.0247, 0.7417, 0.336], ["Si", "4a", 0.2322, 0.3366, 0.6748], ["Si", "4a", 0.2413, 0.3353, 0.3348], ["O", "4a", 0.041, 0.1381, 0.8423], ["O", "4a", 0.0583, 0.6924, 0.5049], ["O", "4a", 0.048, 0.1401, 0.1641], ["O", "4a", 0.0811, 0.3445, 0.7587], ["O", "4a", 0.093, 0.0492, 0.4567], ["O", "4a", 0.094, 0.3461, 0.2437], ["O", "4a", 0.1665, 0.736, 0.7597], ["O", "4a", 0.1757, 0.9499, 0.8307], ["O", "4a", 0.1783, 0.7392, 0.2581], ["O", "4a", 0.1876, 0.9527, 0.1805], ["O", "4a", 0.2025, 0.3019, 0.5042]], "relaxed_in": "r²SCAN+U (U = 1 eV on V)", "starting_structure": "a calculated one from the Materials Project"}, "values": {"electron_mass_mₑ": "over 50", "electron_masses_by_direction_mₑ": {"along a": "over 50", "along b": "over 50", "along c": "over 50"}, "electron_density_of_states_mass_mₑ": 26, "effective_density_of_conduction_states_at_300_K_per_cm3": 3.4e+21, "conduction_bottom_at": "zone-boundary point k = (0.5, 0.5, 0)", "distance_to_the_next_conduction_band_of_its_spin_eV": 0.0, "hole_mass_mₑ": "over 50", "hole_masses_by_direction_mₑ": {"along b": "over 50", "along c": "over 50", "along a": "over 50"}, "hole_density_of_states_mass_mₑ": 25, "effective_density_of_valence_states_at_300_K_per_cm3": 3.1e+21, "valence_top_at": "zone-boundary point k = (0, 0.5, 0.5)", "distance_to_the_next_valence_band_of_its_spin_eV": 0.0}, "ground_state": {"method": "r²SCAN+U", "program": "dft", "energy_above_hull_meV_per_atom": 59, "magnetic_order": "antiferromagnetic", "kind_of_order_is_decided_in_this_method": false}, "notes_on_the_results": {"notes": ["The conduction band comes within 0.02 eV of its bottom at the zone-boundary point k = (0.5, 0, 0) too.", "Electrons, whose edge lies at the zone-boundary point k = (0.5, 0.5, 0): 430 mₑ along a, 790 along b and 980 along c, with a harmonic mean of 650. Their band comes within 0.02 eV of that edge at the zone-boundary point k = (0.5, 0, 0), where the gap counts as direct. Their density-of-states mass, with all bands and valleys, is 26.5 mₑ. Two bands of one spin meet at the edge.", "The valence band comes within 0.02 eV of its top at the zone-boundary point k = (0.5, 0, 0) too.", "Holes, whose edge lies at the zone-boundary point k = (0, 0.5, 0.5): 1700 mₑ along b, 1800 along c and 4000 along a, with a harmonic mean of 2200. Their band comes within 0.02 eV of that edge at the zone-boundary point k = (0.5, 0, 0), where the gap counts as direct. Their density-of-states mass, with all bands and valleys, is 25.0 mₑ. At the edge's own wavevector, the next band of its spin lies 0.01 eV lower. Among the states within 0.1 eV of the edge, that vertical distance falls to zero.", "A check of the slopes at some points suggests that the interpolation makes the holes about 13% too heavy.", "The remaining notes are on the crystal's structure and ground state.", "The magnetic order is undecided, since the lowest states are too close to rank with confidence.", "The gap depends on the order: in r²SCAN+U and on the same k-points, another state, with a net moment of 1.0 μB per formula unit, has a gap that is 0.07 eV narrower."], "on_the_method": {"known_error": "We have no test on magnets or on bands as narrow as its electrons' and holes', whose masses depend strongly on the functional and the U, and whose real carriers often hop as small polarons."}}, "run_times": {"this_property": ["r²SCAN+U single point with band energies, 4 runs (68 atoms, 36 k-points, spin-polarised): from 3.0 min (bands at 26 k-points) to 13 min (bands at 320 k-points) on 16 vCPUs (AMD EPYC), summing to 33 min.", "BoltzTraP2, band interpolation and Boltzmann transport (68 atoms, 12 bands, 26 irreducible k-points): 3 s on 4 vCPUs (Intel Xeon).", "Together these used 8.7 vCPU-hours."]}}